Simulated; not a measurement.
{"formula": "RbCu2(CN)3·H2O", "space_group": "P2_1/c", "property": "refractive index and optical absorption", "method": {"name": "r²SCAN+rVV10 by independent particles, moved to HSE06's gap, without excitons, local fields, phonons or spin–orbit coupling", "program": "dft", "known_error": "In our tests on 54 crystals with direct gaps over 1.2 eV, it missed the refractive index measured below the gap by 3% on average, while Abbe numbers were about a quarter too high, and absorption near the edge was often only half the measured."}, "notes": ["Local fields, which are strong in a molecule or a molecular ion, would lower the index most along its bonds, and can halve the birefringence, though they hardly changed a carbonate's.", "The onsets share the error of HSE06's gap. In our tests on 80 compounds of Cu or Ag, HSE06 missed the measured gap by 0.35 eV on average, and was usually too narrow.", "Coordinates of k are in the reciprocal axes of the conventional cell.", "The remaining notes are on the crystal's structure and ground state.", "r²SCAN+rVV10 puts Cu's and Ag's filled d levels too high, so such a compound's gap is typically 0.6 to 1.1 eV too narrow, and can close."], "structure": {"cell": {"a": 12.065, "b": 8.374, "c": 6.96, "beta": 94.16}, "sites": [["Rb", "4e", 0.1981, 0.053, 0.1266], ["Cu", "4e", 0.056, 0.6052, 0.1028], ["Cu", "4e", 0.4043, 0.7282, 0.3293], ["C", "4e", 0.0334, 0.0912, 0.7178], ["C", "4e", 0.278, 0.7143, 0.953], ["C", "4e", 0.4662, 0.5317, 0.2715], ["O", "4e", 0.3291, 0.2175, 0.4306], ["N", "4e", 0.0196, 0.206, 0.8098], ["N", "4e", 0.1939, 0.6753, 0.0121], ["N", "4e", 0.4915, 0.5893, 0.7641], ["H", "4e", 0.3687, 0.1373, 0.5086], ["H", "4e", 0.3881, 0.2248, 0.8729]], "relaxed_in": "r²SCAN+rVV10", "starting_structure": "a measured one from the Crystallography Open Database"}, "values": {"refractive_index_at_long_wavelengths": 1.81, "electronic_permittivity": 3.26, "refractive_index_at_589_nm": 1.86, "refractive_index_at_589_nm_by_polarisation": {"at 39° from c": 1.72, "at 35° from a": 1.9, "along b": 1.96}, "birefringence_at_long_wavelengths": 0.224, "birefringence_at_589_nm": 0.243, "abbe_number": 19, "onset_of_direct_absorption_at_1_per_μm_eV": 3.79, "onset_above_band_gap_eV": 0.11, "onset_of_direct_absorption_at_10_per_μm_eV": 4.15, "direct_absorption_at_589_nm_per_μm": 0, "efficiency_of_an_ideal_solar_cell_0.5_μm_thick_by_direct_absorption_percent": 0.3}, "ground_state": {"method": "r²SCAN+rVV10", "program": "dft", "energy_above_hull_meV_per_atom": 213, "magnetic_order": "none"}, "notes_on_the_results": {"notes": ["Every transition is moved up by 1.27 eV, which makes the least direct gap 3.76 eV, as in HSE06. The band gap in HSE06 is 3.68 eV, and without phonons nothing is absorbed between the two.", "The transition across r²SCAN+rVV10's least direct gap, at a point near k = (0, 0.12, 0), is weak: its Kane energy 2|p|²/m is 0.13 eV, as a mean over polarisations. The first transition at that point whose mean Kane energy is 1 eV or more lies 2.12 eV higher.", "Some polarisation reaches 1 per μm at 3.76 eV, and at 3.95 eV all of them do, a spread of 0.19 eV. The first polarisation lies at 27° from c and the last at 14° from a, 81° apart.", "Up to 11 eV, the mean ε₂, smoothed by 0.1 eV, has a peak of 4.4 at 6.1 eV.", "The remaining notes are on the crystal's structure and ground state.", "Its volume ends 7% smaller and its cell's c ends 7% shorter than in the measured structure from which it began."]}, "run_times": {"this_property": ["HSE06 single point with band energies (48 atoms, 18 k-points, bands at 9 k-points): 70 s on 32 vCPUs (Intel Xeon).", "r²SCAN+rVV10 single point with independent-particle optics (48 atoms, 30 k-points, 311 bands, k·p interpolation between the k-points): 1.9 min on 16 vCPUs (Intel Xeon).", "r²SCAN+rVV10 single point with independent-particle optics (48 atoms, 30 k-points, 1 k-point for the optics, 69 empty bands): 73 s on 16 vCPUs (Intel Xeon).", "Together these used 87 vCPU-minutes."]}}